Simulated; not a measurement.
{"formula": "Ti6O", "space_group": "P-31m", "property": "lattice thermal conductivity", "of": {"temperature_K": 600}, "method": {"name": "the phonons' Boltzmann equation with three-phonon, four-phonon and isotope scattering but none by electrons, and wave-like tunnelling between branches, on forces from r²SCAN", "program": "The DFT code, phono3py 4.13 and FourPhonon 1.3, with our own scripts for the force constants", "known_error": "In our test on six metals, against the lattice's part in published calculations that have the electrons' scattering, three came within 15% and three were about 2 to 4 times too high, and four carbides and nitrides that we checked for their high values were 4 to 9 times too high."}, "notes": ["The conductivity is a mean over directions, for the perfect lattice as it is at 0 K, whether or not that survives to this temperature.", "The force constants were fitted to the forces in 114 randomly displaced supercells, without the long-range forces of Born charges, which need a gap.", "In r²SCAN the crystal has no gap, or one of under 0.1 eV. Heat that electrons carry, which is most of a good metal's, is left out, and so is their scattering of phonons. In our test, InAs, InSb and black phosphorus, whose calculated gaps are under 0.1 eV, came within 13% of their measured conductivities. Cu, TiC and θ-TaN came within 15% of the lattice's part in published calculations that have that scattering, but W was 4 times as high. Al was about 2 to 3.5 times as high as published even without it. TiN, HfN, TaC and NbC, which were checked for their high values, were 4 to 9 times as high as published lattice parts.", "The strongest bonds set the cubic forces' share, which says little of a loosely held atom.", "The carriers' medians are weighted by the heat that each mode carries, and that of the free path needn't be the product of the other two. These medians follow whichever modes still carry the heat, so more scattering can raise them.", "Branches are counted from the lowest at each wavevector.", "The phonons' mesh has 1,573 wavevectors, and a listed mode's share of the heat is that of all its equivalent wavevectors together. The modes nearest Γ also stand for the longer waves that the mesh misses, so their shares, and those of the lowest frequencies, depend on the mesh.", "Tunnelling between branches is in the conductivity, and is left out of the shares of the heat and of the medians.", "The grains' walls are taken to scatter every phonon. The values by axis within one grain have the bulk crystal's tunnelling.", "The heat capacity and the diffusivity too are the vibrations' alone.", "The supercells' electrons are smeared by 0.2 eV, which weakens any anomaly that comes from the Fermi surface.", "Wavevectors q are in the reciprocal axes of the conventional cell.", "The remaining notes are on the crystal's structure and ground state.", "A real form can lie above another if it is made at high pressure or temperature. DFT can also misrank two forms, as r²SCAN puts rutile above anatase, and hcp Co above bcc."], "structure": {"cell": {"a": 5.104, "c": 4.724}, "sites": [["Ti", "6k", 0.3305, 0, 0.2604], ["O", "1a", 0, 0, 0]], "relaxed_in": "r²SCAN", "starting_structure": "a calculated one from the Materials Project"}, "values": {"conductivity_W_per_m_K": 7.4, "conductivity_by_axis_W_per_m_K": {"a": 6.8, "b": 6.8, "c": 8.6}, "isotopically_pure_conductivity_W_per_m_K": 7.6, "conductivity_in_100_nm_grains_W_per_m_K": 6.1, "conductivity_by_axis_within_one_100_nm_grain_W_per_m_K": {"a": 5.8, "b": 5.8, "c": 6.8}, "frequency_below_which_heat_is_carried_in_100_nm_grains_cm-1": {"50%": 142, "90%": 215}, "percent_of_heat_by_the_lowest_three_branches_in_100_nm_grains": 52, "lattice_thermal_diffusivity_mm2_per_s": 2.8, "isochoric_heat_capacity_MJ_per_m3_K": 2.63, "heat_carriers": {"median_free_path_nm": 10, "median_speed_km_per_s": 2.9, "median_lifetime_ps": 4.0, "percent_of_heat_capacity_that_carries_half_the_heat": 4.5}, "frequency_below_which_heat_is_carried_cm-1": {"50%": 131, "90%": 209}, "percent_of_heat_by_frequency_cm-1": {"0 to 50": 13, "50 to 75": 10, "75 to 100": 13, "100 to 125": 11, "125 to 150": 13, "150 to 175": 15, "175 to 200": 12, "200 to 225": 7, "225 to 250": 3, "over 250": 3}, "percent_of_heat_by_branch": {"1": 14, "2": 19, "3": 24, "4": 8, "5": 6, "6": 6, "7 to 21": 22}, "modes_that_carry_the_most_heat": [{"branch": 3, "at": "q = (1/11, 0, 1/13)", "equivalent_wavevectors": 12, "frequency_cm-1": 61, "speed_km_per_s": 6.8, "lifetime_ps": 11, "percent_of_heat": 3.2}, {"branch": 3, "at": "q = (1/11, 0, 0)", "equivalent_wavevectors": 6, "frequency_cm-1": 47, "speed_km_per_s": 6.6, "lifetime_ps": 14, "percent_of_heat": 2.5}, {"branch": 3, "at": "q = (1/11, 0, 2/13)", "equivalent_wavevectors": 12, "frequency_cm-1": 92, "speed_km_per_s": 6.7, "lifetime_ps": 8.4, "percent_of_heat": 1.9}, {"branch": 2, "at": "q = (1/11, 0, 0)", "equivalent_wavevectors": 6, "frequency_cm-1": 28, "speed_km_per_s": 4.1, "lifetime_ps": 27, "percent_of_heat": 1.8}, {"branch": 3, "at": "q = (0, 0, 1/13)", "equivalent_wavevectors": 2, "frequency_cm-1": 42, "speed_km_per_s": 7.6, "lifetime_ps": 27, "percent_of_heat": 1.7}, {"branch": 2, "at": "q = (1/11, 0, 1/13)", "equivalent_wavevectors": 12, "frequency_cm-1": 36, "speed_km_per_s": 4.1, "lifetime_ps": 15, "percent_of_heat": 1.7}, {"branch": 3, "at": "q = (1/11, 0, 3/13)", "equivalent_wavevectors": 12, "frequency_cm-1": 125, "speed_km_per_s": 6.2, "lifetime_ps": 7.3, "percent_of_heat": 1.3}, {"branch": 1, "at": "q = (1/11, 0, 1/13)", "equivalent_wavevectors": 12, "frequency_cm-1": 31, "speed_km_per_s": 4.0, "lifetime_ps": 12, "percent_of_heat": 1.3}], "heat_capacity_weighted_anharmonic_linewidth_percent_of_frequency": 1.7, "cubic_forces_at_classical_thermal_displacements_percent_of_harmonic": 21, "four_phonon_percent_of_heat_carrying_phonons_scattering": 7, "tunnelling_percent_of_conductivity": 4}, "ground_state": {"method": "r²SCAN", "program": "dft", "energy_above_hull_meV_per_atom": 12, "magnetic_order": "none"}, "notes_on_the_results": {"notes": ["The conductivity would be 8% higher without four-phonon scattering, and 2% higher in the relaxation-time approximation.", "Our own correction for the longest sound waves, which phono3py's mesh samples poorly, gives 6% of the conductivity.", "Tunnelling isn't calculated again for the mean values without four-phonon scattering, with one isotope of each element and in grains, but is held at 0.29 W/(m K).", "By the fitted force constants, the lowest optical mode at Γ is 153 cm⁻¹, moving the atoms mostly perpendicular to c, with 100% of its kinetic energy on Ti; and the lowest mode of the waves that double the cell, at A, is 108 cm⁻¹, moving the atoms mostly perpendicular to c, with 100% of its kinetic energy on Ti.", "A separate calculation of its harmonic spectrum, by frozen waves, found no imaginary mode at its own wavevectors.", "The remaining notes are on the crystal's structure and ground state.", "The crystal lies 12 meV per atom above another structure of this formula, a measured one (COD 1529015) in space group P-31c."]}, "run_times": {"this_property": ["Drawing of randomly displaced supercells: 1 s on 4 vCPUs (AMD EPYC).", "r²SCAN single point, 118 runs: from 11 s (21 atoms, 50 k-points) to 51 s (35 atoms, 60 k-points) on 16 vCPUs (AMD EPYC), summing to 51 min.", "phono3py and FourPhonon, phonon Boltzmann transport with three-phonon scattering and randomly sampled four-phonon processes, after a fit of force constants to given forces (7 atoms, 1,573 three-phonon q-points): 4.3 min on 16 vCPUs (AMD EPYC).", "Together these used 15 vCPU-hours."]}}